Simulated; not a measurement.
{"formula": "CsReO4", "space_group": "Pnma", "property": "surface energy and band edges", "of": {"face": "(0 0 1)", "termination": "O, with O at 0.97 Å and Re at 1.42 Å beneath it as cut"}, "method": {"name": "r²SCAN on a slab, with HSE06 for the band edges that are marked so", "program": "dft", "known_error": "In our tests on ten faces, ionisation energies were on average 0.4 eV off in HSE06 and 0.8 in r²SCAN, and up to 1.1 and 1.7 too low (MgO), and seven faces' affinities 0.3 and 0.4 eV off on average, and up to 0.9 and 1.2; the surface energy is untested."}, "notes": ["The band edges are the crystal's own, and leave out the face's states in the gap.", "The cut breaks 11.6 Cs–O (3.11 to 3.17 Å) bonds per nm², for the two new faces together.", "The slab is bare and stoichiometric. A learned potential (PET-OMat) chose its cut and starting positions, from which r²SCAN relaxed it, with its middle held. A reconstruction may have been missed.", "The values leave out spin–orbit coupling.", "The remaining notes are on the crystal's structure and ground state.", "The gap in r²SCAN is typically 20 to 30% too narrow, by our tests."], "values": {"surface_energy_J_per_m2": 0.18, "ionisation_energy_eV": 8.09, "electron_affinity_eV": 3.15, "ionisation_energy_hse06_eV": 8.86, "electron_affinity_hse06_eV": 2.83, "gap_at_face_eV": 4.8, "filled_surface_states_above_valence_top_eV": 0.13, "tensile_surface_stress_averaged_over_directions_N_per_m": 0.1, "outer_atoms_move_out_from_slab_middle_A": {"O": -0.06}}, "structure": {"cell": {"a": 5.719, "b": 6.04, "c": 14.295}, "sites": [["Cs", "4c", 0.0267, 0.25, 0.1286], ["Re", "4c", 0.4543, 0.25, 0.882], ["O", "4c", 0.1266, 0.25, 0.5187], ["O", "4c", 0.1615, 0.25, 0.9136], ["O", "8d", 0.0134, 0.0163, 0.6836]], "relaxed_in": "r²SCAN", "starting_structure": "a calculated one from the Materials Project", "slab": {"atoms": 48, "thickness_A": 28.6, "surface_cell": {"a": 5.72, "b": 6.04, "gamma": 90.0}}}, "ground_state": {"method": "r²SCAN", "program": "dft", "energy_above_hull_meV_per_atom": 0, "magnetic_order": "none"}, "notes_on_the_results": {"notes": ["Another cut of this face gives 0.13 J/m²."]}, "run_times": {"this_property": ["The learned potential PET-OMat, first guess at the structure, which DFT may not use (24 atoms): 12 s on 4 vCPUs (AMD EPYC).", "The learned potential PET-OMat, screening and relaxations of candidate slabs, 3 runs (at most 128 atoms): from 3.0 min (1 face) to 8.9 min (12 faces) on 16 vCPUs (Intel Xeon), summing to 16 min.", "r²SCAN relaxation in a fixed cell, 12 runs (cell with vacuum): from 12 s (48 atoms, 9 k-points, 5 steps) to 1.8 min (72 atoms, 6 k-points, 5 steps) on 16 vCPUs, summing to 8.5 min.", "r²SCAN single point, 11 runs: from 8 s (24 atoms, 6 k-points, cell with vacuum) to 70 s (48 atoms, 3 k-points, cell with vacuum) on 4 vCPUs, summing to 7.0 min.", "r²SCAN single point, 10 runs (cell with vacuum): from 14 s (48 atoms, 16 k-points) to 2.2 min (72 atoms, 8 k-points) on 16 vCPUs, summing to 8.2 min.", "r²SCAN single point with band energies, 6 runs (cell with vacuum): from 22 s (48 atoms, 16 k-points, bands at 22 k-points) to 76 s (72 atoms, 8 k-points, bands at 18 k-points) on 16 vCPUs, summing to 5.5 min.", "r²SCAN single point with band energies, 2 runs (24 atoms, bands at 1 k-point): 20 s (12 k-points) and 22 s (18 k-points) on 4 vCPUs (Intel Xeon).", "HSE06 single point with band energies (24 atoms, 12 k-points, bands at 3 k-points): 43 s on 16 vCPUs (Intel Xeon).", "HSE06 single point, 6 runs (cell with vacuum): from 26 s (24 atoms, 6 k-points) to 55 s (48 atoms, 3 k-points) on 16 vCPUs, summing to 4.5 min.", "Together these used 12 vCPU-hours.", "These runs were for 6 cuts of its faces together."]}}